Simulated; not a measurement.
{"formula": "Eu5Zr3S12", "space_group": "P-62m", "property": "band gap", "method": {"name": "HSE06, without phonons or spin–orbit coupling", "program": "dft", "known_error": "In our tests HSE06 and r²SCAN disagreed on which magnets are half-metals, as on Co₂MnSi and Co₂FeSi, and we have no test of one spin's gap against measurement."}, "notes": ["HSE06 exaggerates a metal's splitting of the spins, and can make a half-metal of one that really has no such gap, or no moments.", "The calculation keeps the crystal's symmetry, so it could miss a gap that needs orbitals or charges to order, or atoms to pair.", "The remaining notes are on the crystal's structure and ground state.", "r²SCAN can make the volume of a compound of divalent Eu 5% too small.", "r²SCAN can choose the wrong magnetic order in a metal."], "caution": "The crystal's structure or ground state is in some doubt; see the notes after the results.", "structure": {"cell": {"a": 11.714, "c": 3.915}, "sites": [["Eu", "2c", "1/3", "2/3", 0], ["Eu", "3f", 0.2866, 0, 0], ["Zr", "3g", 0.6745, 0, 0.5], ["S", "3f", 0.5327, 0, 0], ["S", "3f", 0.8221, 0, 0], ["S", "6k", 0.196, 0.4477, 0.5]], "relaxed_in": "r²SCAN", "starting_structure": "a calculated one from the Materials Project"}, "values": {"band_gap_eV": 0.0, "gap_of_one_spin_eV": 2.03}, "ground_state": {"method": "r²SCAN", "program": "dft", "energy_above_hull_meV_per_atom": 0, "band_gap_eV": 0.0, "magnetic_order": "ferromagnetic", "kind_of_order_is_decided_in_this_method": false}, "notes_on_the_results": {"notes": ["It is a half-metal in HSE06: the minority spin has a gap of 2.03 eV, with the Fermi level about 0.7 eV above the gap's lower edge.", "In r²SCAN it is a half-metal too.", "The remaining notes are on the crystal's structure and ground state.", "The magnetic order is undecided, since the lowest states are too close to rank with confidence.", "A non-collinear magnetic order, of which none was calculated, is likely to be lower.", "r²SCAN puts europium's filled 4f states too high, which often closes a gap, and then makes its magnetic order unreliable. In that functional the crystal's electrons nearly fill whole bands, so the real one may well be a semiconductor."]}, "run_times": {"this_property": ["HSE06 single point with band energies, 2 runs (20 atoms, 63 k-points, bands at 8 k-points, spin-polarised): 19 to 21 min each on 32 vCPUs (AMD EPYC).", "PBEsol+U single point, 2 runs (20 atoms, 16 k-points, spin-polarised): 25 to 28 s each on 4 vCPUs (AMD EPYC).", "PBEsol+U search for the lowest filling of the orbitals (20 atoms, 16 k-points, spin-polarised, light settings): 5.8 min on 4 vCPUs (AMD EPYC).", "Together these used 21 vCPU-hours."]}}